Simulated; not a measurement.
{"formula": "GaAlTeS", "space_group": "P3m1", "property": "effective masses", "method": {"name": "r²SCAN+rVV10 without spin–orbit coupling or phonons, as the bare bands' conductivity masses, averaged over each edge's carriers at 300 K", "program": "The DFT code and BoltzTraP2 26.3.1", "known_error": "In our tests against HSE06 with spin–orbit coupling, r²SCAN's mean masses were 8% off for the electrons of 12 semiconductors and 13% off for the holes of nine, which were mostly too light."}, "notes": ["A carrier's mass is the harmonic mean over directions.", "The distance to the next band is the least at one k-point, among the states within 0.1 eV of the edge.", "Spin–orbit coupling on its heavy atoms can change the masses markedly.", "Spin–orbit coupling splits a degenerate valence top, and can make the holes' density-of-states mass lighter.", "Values are capped at 50 mₑ. A heavier mass is only rough, and the interpolation's noise can make it far too light.", "The remaining notes are on the crystal's structure and ground state.", "The gap in r²SCAN+rVV10 is typically 20 to 30% too narrow, by our tests.", "With spin–orbit coupling a gap in r²SCAN+rVV10 is usually too narrow, so it needn't be nearer the real one than the gap without."], "caution": "Some of these results are doubtful; see the notes after them.", "structure": {"cell": {"a": 3.842, "c": 8.163}, "sites": [["Ga", "1a", 0, 0, 0], ["Al", "1a", 0, 0, 0.3016], ["Te", "1b", "1/3", "2/3", 0.8325], ["S", "1c", "2/3", "1/3", 0.4104]], "relaxed_in": "r²SCAN+rVV10", "starting_structure": "a calculated one from the Alexandria database"}, "values": {"electron_mass_mₑ": 0.54, "electron_masses_by_direction_mₑ": {"in the ab plane": 0.47, "along c": 0.79}, "electron_density_of_states_mass_mₑ": 2.0, "effective_density_of_conduction_states_at_300_K_per_cm3": 6.9e+19, "conduction_bottom_at": "L", "distance_to_the_next_conduction_band_eV": 0.54, "hole_mass_mₑ": 0.49, "hole_masses_by_direction_mₑ": {"in the ab plane": 0.32, "along c": "over 50"}, "hole_density_of_states_mass_mₑ": 2.0, "effective_density_of_valence_states_at_300_K_per_cm3": 7.2e+19, "valence_top_at": "A", "distance_to_the_next_valence_band_eV": 0.0}, "ground_state": {"method": "r²SCAN+rVV10", "program": "dft", "energy_above_hull_meV_per_atom": 107, "magnetic_order": "none"}, "notes_on_the_results": {"notes": ["Holes, whose edge lies at A: 0.32 mₑ in the ab plane and 280 along c, with a harmonic mean of 0.49. Their density-of-states mass, with all bands and valleys, is 2.02 mₑ. Two bands meet at the edge, to within 5 meV.", "HSE06 puts the conduction bottom at A, so the electrons' masses may differ from these."]}, "run_times": {"this_property": ["r²SCAN+rVV10 single point with band energies, 5 runs (4 atoms, 108 k-points): from 8 s (bands at 68 k-points) to 14 s (bands at 320 k-points) on 4 vCPUs (AMD EPYC), summing to 55 s.", "BoltzTraP2, band interpolation and Boltzmann transport (4 atoms, 4 bands, 547 irreducible k-points): 10 s on 4 vCPUs (AMD EPYC).", "Together these used 4.3 vCPU-minutes."]}}